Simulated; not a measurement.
{"material": "Ca(001) on C(111) (diamond structure)", "family": "metal films on covalent crystals", "design": {"metal": "Ca(001)", "substrate": "diamond(111)"}, "interface": "Ca(001) on C(111) (diamond structure)", "metal_structure": "fcc", "model": "A clean film on a clean face, at 0 K. It is strained to a common cell with at least six of its atoms to a layer, and never to a smaller one or a multiple of that, even where the two lattices match, so it usually meets the face at many different sites. The work of adhesion is the work to part them, or twice the metal's surface energy if that is less. The contact angle follows from it by the Young–Dupré equation.", "method": "r²SCAN+rVV10 with PAW at 450 eV, in the DFT code. The learned potential PET-MAD searched for the face's reconstruction and the film's placing, and DFT relaxed the lowest that it found, with the ceramic's lower half held and the film's outer layers rigid. There is no dipole correction. The ceramic's surface energy is for a slab 32 Å thick, with four times the layers of the one under the film and all its atoms free, by r²SCAN+rVV10, with its own PAW datasets and a smooth cutoff centred on 450 eV, with a dipole correction and 0.05 eV of smearing. A slab half as thick gives the same within 1%. Each material's crystal, the ceramic's surface energy, the metal's and an insulator's band edges were calculated once beforehand, and aren't among this design's timed runs. The crystals and edges are from the DFT code, and a surface energy whose method isn't given above is from the DFT code.", "check_against_measurements": {"summary": "This method failed its check. The work of adhesion was compared with published wetting, mostly read at second hand. Nearly all is of liquid drops, whose works were divided by 0.78, the median ratio of the liquids' measured tensions to the calculated surface energies. On 27 pairs, changes were 0.65 J/m² off, where 0.45 was allowed and predicting none gives 0.61, and the values were 0.7 J/m² too high on average, perhaps because the measured faces were oxidised. Changes of metal on one crystal were 0.44 off, against 0.70, and changes of crystal 0.92, against 0.36. The angle was not scored, and the height and the barrier are unchecked. Only six of the listed crystals were compared, and no film of Sb, Bi or a compound.", "properties": {}}, "known_limit": "The work to part is the strained film's, while the metal's surface energy is the unstrained one. The contact angle, the cap on the work of adhesion and any interface energy therefore mix the two, and may be biased where the strain changes the film's area by over 5%, as it does in this cell. The size of that bias wasn't calculated.", "caution": "Some of these results are doubtful; see the notes after them.", "work_of_adhesion_J_per_m2": 1.1, "work_to_part_J_per_m2": 1.47, "work_to_part_before_sides_relax_J_per_m2": 1.65, "work_to_part_by_PET_MAD_J_per_m2": 1.33, "given_back_as_sides_relax_J_per_m2": {"film": 0.05, "ceramic": 0.12}, "contact_angle_degrees": 0, "metal_surface_energy_J_per_m2": 0.55, "ceramic_surface_energy_mean_of_both_faces_J_per_m2": 4.15, "first_layer_above_highest_ceramic_atom_angstrom": 2.13, "first_layer_to_nearest_ceramic_atom": {"Ca–C": {"least_angstrom": 2.49, "mean_angstrom": 2.54, "film_atoms": 6, "film_atoms_near_the_least": 6, "near_means_within_angstrom": 0.35}}, "in_the_top_angstrom_of_a_cell_of_the_bare_face": "4 C", "area_angstrom2": 87.7, "film_principal_strains": [0.0211, -0.0698], "angle_as_laid_between_film_shortest_in_plane_bond_and_face_shortest_repeat_degrees": 23.4, "k_mesh": [3, 3, 1], "electron_barrier_with_HSE06_edges_eV": 3.54, "ceramic_HSE06_gap_on_its_mesh_eV": 5.34, "barrier_range_over_the_middle_atoms_eV": 0.45, "barrier_definition": "The bulk's HSE06 conduction edge, lined up on the electrostatic potential at the slab's middle atoms, less the slab's r²SCAN+rVV10 Fermi level. The range is the span of those atoms' line-ups. That span is between single sites of a thin, relaxed slab, and isn't the mean's error. In 173 test designs the innermost atoms alone moved the mean by at most about 0.25 eV.", "bulk_HSE06_and_r2SCAN_edges_seconds_on_16_CPUs": 7, "structure_relaxed_by_PET_MAD": {"cell_angstrom": [[-7.548, 4.358, 0.0], [-8.806, -6.537, 0.0], [0.0, 0.0, 28.95]], "elements": ["C", "C", "C", "C", "C", "C", "C", "C", "C", "C", "C", "C", "C", "C", "C", "C", "C", "C", "C", "C", "C", "C", "C", "C", "C", "C", "C", "C", "C", "C", "C", "C", "C", "C", "C", "C", "C", "C", "C", "C", "C", "C", "C", "C", "C", "C", "C", "C", "C", "C", "C", "C", "C", "C", "C", "C", "C", "C", "C", "C", "C", "C", "C", "C", "C", "C", "C", "C", "C", "C", "C", "C", "C", "C", "C", "C", "C", "C", "C", "C", "C", "C", "C", "C", "C", "C", "C", "C", "C", "C", "C", "C", "C", "C", "C", "C", "C", "C", "C", "C", "C", "C", "C", "C", "C", "C", "C", "C", "C", "C", "C", "C", "C", "C", "C", "C", "C", "C", "C", "C", "C", "C", "C", "C", "C", "C", "C", "C", "Ca", "Ca", "Ca", "Ca", "Ca", "Ca", "Ca", "Ca", "Ca", "Ca", "Ca", "Ca", "Ca", "Ca", "Ca", "Ca", "Ca", "Ca", "Ca", "Ca", "Ca", "Ca", "Ca", "Ca"], "positions_angstrom": [[-8.234, -1.056, 5.502], [-6.976, 1.123, 5.502], [-14.523, -3.235, 5.502], [-4.46, -3.235, 5.502], [-3.202, -1.056, 5.502], [-10.749, -5.414, 5.502], [-9.491, -3.235, 5.502], [-13.265, -1.056, 5.502], [-5.622, -1.111, 6.195], [-4.364, 1.068, 6.195], [-11.911, -3.29, 6.195], [-9.395, 1.068, 6.195], [-8.137, 3.247, 6.195], [-8.137, -5.469, 6.195], [-6.879, -3.29, 6.195], [-10.653, -1.111, 6.195], [-9.459, -1.801, 5.5], [-8.201, 0.378, 5.5], [-6.943, 2.557, 5.5], [-5.685, -3.98, 5.5], [-4.427, -1.801, 5.5], [-3.169, 0.378, 5.5], [-10.717, -3.98, 5.5], [-14.49, -1.801, 5.5], [-7.048, -1.74, 6.2], [-5.79, 0.439, 6.2], [-13.337, -3.919, 6.2], [-10.822, 0.439, 6.2], [-9.564, 2.618, 6.2], [-9.564, -6.098, 6.2], [-8.306, -3.919, 6.2], [-12.079, -1.74, 6.2], [-10.126, -1.416, 7.734], [-8.868, 0.762, 7.734], [-7.61, 2.941, 7.734], [-6.352, -3.595, 7.734], [-5.094, -1.416, 7.734], [-3.836, 0.762, 7.734], [-11.384, -3.595, 7.734], [-15.158, -1.416, 7.734], [-7.511, -1.474, 7.754], [-6.253, 0.705, 7.754], [-13.801, -3.652, 7.754], [-11.285, 0.705, 7.754], [-2.479, -1.474, 7.754], [-10.027, -5.831, 7.754], [-8.769, -3.652, 7.754], [-12.543, -1.474, 7.754], [-11.322, -2.179, 8.259], [-10.064, 0.0, 8.259], [-8.806, 2.179, 8.259], [-7.548, -4.358, 8.259], [-6.29, -2.179, 8.259], [-5.032, 0.0, 8.259], [-3.774, 2.179, 8.259], [0.0, 0.0, 8.259], [-8.806, -2.179, 8.259], [-7.548, 0.0, 8.259], [-6.29, 2.179, 8.259], [-12.58, 0.0, 8.259], [-3.774, -2.179, 8.259], [-2.516, 0.0, 8.259], [-10.064, -4.358, 8.259], [-13.838, -2.179, 8.259], [-11.325, -2.176, 9.912], [-10.068, 0.002, 9.912], [-8.809, 2.182, 9.916], [-7.55, -4.356, 9.912], [-6.294, -2.177, 9.912], [-5.037, 0.002, 9.914], [-3.775, 2.182, 9.913], [-0.003, 0.003, 9.915], [-8.814, -2.174, 9.744], [-7.558, 0.006, 9.743], [-6.3, 2.185, 9.745], [-12.588, 0.006, 9.739], [-3.782, -2.174, 9.744], [-2.523, 0.005, 9.745], [-10.071, -4.352, 9.743], [-13.846, -2.174, 9.742], [-8.755, -0.756, 10.312], [-7.5, 1.425, 10.317], [-15.046, -2.934, 10.316], [-4.981, -2.936, 10.312], [-3.724, -0.755, 10.313], [-11.268, -5.114, 10.311], [-10.012, -2.935, 10.317], [-13.784, -0.756, 10.308], [-6.344, -0.696, 10.335], [-5.082, 1.482, 10.338], [-12.63, -2.875, 10.337], [-10.113, 1.482, 10.341], [-1.306, -0.698, 10.341], [-8.855, -5.054, 10.338], [-7.599, -2.875, 10.341], [-11.375, -0.696, 10.333], [-9.427, -0.382, 12.62], [-8.16, 1.808, 12.665], [-15.695, -2.543, 12.684], [-5.641, -2.548, 12.605], [-4.387, -0.37, 12.643], [-11.946, -4.723, 12.607], [-10.677, -2.561, 12.653], [-6.908, -4.722, 12.595], [-6.827, -0.418, 11.85], [-5.569, 1.76, 11.852], [-13.117, -2.591, 11.859], [-10.598, 1.754, 11.849], [-1.79, -0.413, 11.858], [-9.339, -4.772, 11.858], [-8.084, -2.594, 11.859], [-11.858, -0.418, 11.849], [-10.678, -1.101, 12.585], [-9.439, 1.077, 12.674], [-8.17, 3.263, 12.652], [-6.91, -3.263, 12.643], [-5.642, -1.101, 12.592], [-4.396, 1.08, 12.632], [-11.946, -3.276, 12.598], [-8.16, -5.44, 12.615], [-8.25, -1.049, 11.851], [-6.995, 1.128, 11.852], [-14.54, -3.218, 11.844], [-4.473, -3.231, 11.85], [-3.215, -1.046, 11.844], [-10.763, -5.403, 11.844], [-9.507, -3.228, 11.853], [-13.28, -1.046, 11.843], [-6.647, -1.49, 14.862], [-2.565, -1.543, 14.518], [-6.244, 2.238, 14.518], [-10.925, -4.352, 14.861], [-7.063, -5.048, 15.042], [-10.524, -0.814, 15.04], [-8.323, 0.721, 17.762], [-4.39, 0.339, 17.694], [-0.46, -0.039, 17.762], [-12.803, -2.583, 17.819], [-8.795, -2.927, 17.86], [-4.782, -3.277, 17.819], [-6.59, -1.293, 20.676], [-2.606, -1.656, 20.676], [-6.171, 2.338, 20.676], [-10.993, -4.561, 20.676], [-7.009, -4.924, 20.676], [-10.574, -0.93, 20.676], [-8.372, 0.704, 23.45], [-4.389, 0.341, 23.45], [-0.405, -0.022, 23.45], [-12.775, -2.564, 23.45], [-8.792, -2.927, 23.45], [-4.808, -3.29, 23.45]]}, "structure_relaxed_by_DFT": {"cell_angstrom": [[-7.548, 4.358, 0.0], [-8.806, -6.537, 0.0], [0.0, 0.0, 28.95]], "elements": ["C", "C", "C", "C", "C", "C", "C", "C", "C", "C", "C", "C", "C", "C", "C", "C", "C", "C", "C", "C", "C", "C", "C", "C", "C", "C", "C", "C", "C", "C", "C", "C", "C", "C", "C", "C", "C", "C", "C", "C", "C", "C", "C", "C", "C", "C", "C", "C", "C", "C", "C", "C", "C", "C", "C", "C", "C", "C", "C", "C", "C", "C", "C", "C", "C", "C", "C", "C", "C", "C", "C", "C", "C", "C", "C", "C", "C", "C", "C", "C", "C", "C", "C", "C", "C", "C", "C", "C", "C", "C", "C", "C", "C", "C", "C", "C", "C", "C", "C", "C", "C", "C", "C", "C", "C", "C", "C", "C", "C", "C", "C", "C", "C", "C", "C", "C", "C", "C", "C", "C", "C", "C", "C", "C", "C", "C", "C", "C", "Ca", "Ca", "Ca", "Ca", "Ca", "Ca", "Ca", "Ca", "Ca", "Ca", "Ca", "Ca", "Ca", "Ca", "Ca", "Ca", "Ca", "Ca", "Ca", "Ca", "Ca", "Ca", "Ca", "Ca"], "positions_angstrom": [[-8.234, -1.056, 5.502], [-6.976, 1.123, 5.502], [-14.523, -3.235, 5.502], [-4.46, -3.235, 5.502], [-3.202, -1.056, 5.502], [-10.749, -5.414, 5.502], [-9.491, -3.235, 5.502], [-13.265, -1.056, 5.502], [-5.622, -1.111, 6.195], [-4.364, 1.068, 6.195], [-11.911, -3.29, 6.195], [-9.395, 1.068, 6.195], [-8.137, 3.247, 6.195], [-8.137, -5.469, 6.195], [-6.879, -3.29, 6.195], [-10.653, -1.111, 6.195], [-9.459, -1.801, 5.5], [-8.201, 0.378, 5.5], [-6.943, 2.557, 5.5], [-5.685, -3.98, 5.5], [-4.427, -1.801, 5.5], [-3.169, 0.378, 5.5], [-10.717, -3.98, 5.5], [-14.49, -1.801, 5.5], [-7.048, -1.74, 6.2], [-5.79, 0.439, 6.2], [-13.337, -3.919, 6.2], [-10.822, 0.439, 6.2], [-9.564, 2.618, 6.2], [-9.564, -6.098, 6.2], [-8.306, -3.919, 6.2], [-12.079, -1.74, 6.2], [-10.126, -1.416, 7.734], [-8.868, 0.762, 7.734], [-7.61, 2.941, 7.734], [-6.352, -3.595, 7.734], [-5.094, -1.416, 7.734], [-3.836, 0.762, 7.734], [-11.384, -3.595, 7.734], [-15.158, -1.416, 7.734], [-7.511, -1.474, 7.754], [-6.253, 0.705, 7.754], [-13.801, -3.652, 7.754], [-11.285, 0.705, 7.754], [-2.479, -1.474, 7.754], [-10.027, -5.831, 7.754], [-8.769, -3.652, 7.754], [-12.543, -1.474, 7.754], [-11.322, -2.179, 8.259], [-10.064, 0.0, 8.259], [-8.806, 2.179, 8.259], [-7.548, -4.358, 8.259], [-6.29, -2.179, 8.259], [-5.032, 0.0, 8.259], [-3.774, 2.179, 8.259], [0.0, 0.0, 8.259], [-8.806, -2.179, 8.259], [-7.548, 0.0, 8.259], [-6.29, 2.179, 8.259], [-12.58, 0.0, 8.259], [-3.774, -2.179, 8.259], [-2.516, 0.0, 8.259], [-10.064, -4.358, 8.259], [-13.838, -2.179, 8.259], [-11.322, -2.179, 9.906], [-10.066, 0.001, 9.906], [-8.807, 2.18, 9.91], [-7.548, -4.357, 9.907], [-6.293, -2.178, 9.907], [-5.034, 0.001, 9.91], [-3.773, 2.179, 9.909], [0.001, -0.001, 9.909], [-8.812, -2.175, 9.739], [-7.556, 0.005, 9.739], [-6.297, 2.183, 9.741], [-12.586, 0.004, 9.736], [-3.78, -2.175, 9.739], [-2.52, 0.003, 9.741], [-10.068, -4.355, 9.739], [-13.844, -2.176, 9.738], [-8.752, -0.756, 10.314], [-7.497, 1.422, 10.317], [-15.04, -2.938, 10.316], [-4.977, -2.938, 10.312], [-3.719, -0.758, 10.316], [-11.262, -5.118, 10.314], [-10.007, -2.938, 10.317], [-13.78, -0.758, 10.31], [-6.343, -0.696, 10.34], [-5.08, 1.48, 10.342], [-12.628, -2.877, 10.338], [-10.114, 1.482, 10.341], [-1.302, -0.7, 10.344], [-8.852, -5.058, 10.34], [-7.599, -2.876, 10.342], [-11.373, -0.698, 10.336], [-9.442, -0.381, 12.583], [-8.167, 1.81, 12.65], [-15.673, -2.551, 12.682], [-5.65, -2.547, 12.567], [-4.39, -0.363, 12.621], [-11.936, -4.723, 12.608], [-10.673, -2.57, 12.629], [-6.916, -4.724, 12.564], [-6.816, -0.426, 11.847], [-5.554, 1.752, 11.848], [-13.101, -2.601, 11.848], [-10.586, 1.745, 11.841], [-1.77, -0.423, 11.855], [-9.323, -4.783, 11.851], [-8.072, -2.601, 11.849], [-11.847, -0.426, 11.846], [-10.658, -1.11, 12.572], [-9.447, 1.075, 12.683], [-8.148, 3.25, 12.654], [-6.899, -3.264, 12.633], [-5.636, -1.11, 12.613], [-4.376, 1.066, 12.627], [-11.922, -3.286, 12.575], [-8.131, -5.452, 12.592], [-8.247, -1.051, 11.844], [-6.995, 1.126, 11.848], [-14.533, -3.222, 11.836], [-4.47, -3.234, 11.84], [-3.21, -1.049, 11.841], [-10.754, -5.408, 11.84], [-9.499, -3.234, 11.842], [-13.272, -1.051, 11.84], [-6.66, -1.555, 14.875], [-2.49, -1.556, 14.542], [-6.286, 2.243, 14.538], [-10.922, -4.302, 14.874], [-7.061, -5.112, 15.022], [-10.524, -0.742, 15.027], [-8.295, 0.722, 17.765], [-4.389, 0.341, 17.695], [-0.482, -0.041, 17.765], [-12.816, -2.579, 17.808], [-8.793, -2.928, 17.828], [-4.768, -3.274, 17.807], [-6.591, -1.293, 20.665], [-2.608, -1.656, 20.665], [-6.172, 2.338, 20.665], [-10.994, -4.562, 20.665], [-7.011, -4.925, 20.665], [-10.575, -0.93, 20.665], [-8.373, 0.704, 23.439], [-4.39, 0.341, 23.439], [-0.406, -0.022, 23.439], [-12.776, -2.564, 23.439], [-8.793, -2.928, 23.439], [-4.809, -3.291, 23.439]]}, "work_of_adhesion_is_capped": "The calculated work to part is larger than the metal's own work of cohesion, so the work of adhesion is the latter. The work to part is the interface's, and a margin of under about 0.1 J/m² doesn't settle which would break first.", "notes_on_the_results": {"warnings": ["The film lies on a thinner slab than the surface energy is for, and wasn't tried on a thicker one."]}, "run_times": ["search of a film's placings with PET-MAD (152 atoms): 117 s on 16 vCPUs (Intel Xeon).", "r²SCAN+rVV10 relaxation of a slab, 5 runs (24 to 152 atoms): 34 to 325 s each on 16 vCPUs (AMD EPYC, Intel Xeon).", "r²SCAN+rVV10 levels of a slab (152 atoms): 140 s on 16 vCPUs (Intel Xeon)."]}